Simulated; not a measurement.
{"fragment": "cyclo[CH(Si)CHCHCHCH]", "formula": "SiC5H5", "face": "tetragonal MoSi₂(110)", "about": "Part of a network of reactions for the thermal atomic layer deposition of MoSi2 on itself. The slab was cut from the crystal at rev-vdW-DF2's lattice (a = 3.215, c = 7.867 Å), and is 6.8 Å thick, with its lowest 50% of atoms held and Mo and Si outermost. In rev-vdW-DF2 its surface energy is 8% above that of the lowest face that was tried, (112), at chemical potentials midway between those of the film's equilibria with its two neighbouring solids. In rev-vdW-DF2's tests of this slab with Cl, CO and an adatom, a finer k-mesh than the energies' moved an energy of adsorption by up to 0.005 eV (0.2%), a wider cell (where the site was the same) by 0.007 eV (0.3%), and more held layers by 0.04 eV (2.1%), where the percentages are of those energies' mean size. The film is taken to be this form of the crystal, though it may grow in another, or be amorphous.", "method": "Plane-wave PAW DFT. rev-vdW-DF2 made the structures and vibrations, from starts that learned potentials proposed, and r²SCAN+rVV10, optB88-vdW and RPBE are single points on those structures. optB88-vdW is close kin to rev-vdW-DF2, so their agreement shows little, and RPBE has no dispersion, so it binds large fragments too weakly. A star marks what is adsorbed. Each fragment is alone in its cell on a clean face, where a film that grows is crowded and rough. Energies are electronic, with no zero-point energy unless they say so. The slab is Mo28Si56, with its lowest 42 atoms held, in a cell of 1.25 nm² by 25 Å, with a dipole correction. Its k-mesh is 2×2 shifted for structures and 3×3 for energies, which are extrapolated from a Gaussian smearing of 0.2 eV. Each energy had a search for lower electronic states. rev-vdW-DF2's also tested for a magnet, and the other methods have spin only where it found one. Free molecules and solids were relaxed in rev-vdW-DF2 too, in cells and meshes of their own, and each method has one cutoff for them and the slab. Atoms count as bonded within 1.22 times the sum of their covalent radii plus 0.1 Å, and hollows of different stacking aren't told apart. Wavenumbers are with the slab held still, so by the reduced mass the stretch of a bond to one of its atoms is too low, by up to about half where that atom is much the lighter.", "search": "The learned potential PET-MAD relaxed 112 starts, which were made by docking it at random sites. It then tried 96 changes to the lowest. Another learned potential relaxed 144 more starts. DFT relaxed 5 of the proposed structures.", "known_errors": ["Against 9 binding energies of H, O and small molecules on Ru, Rh and Ir, derived from measurements, the mean absolute error was 0.33 eV (29% of the mean size) in rev-vdW-DF2, 0.49 (43%) in r²SCAN+rVV10, 0.33 (29%) in optB88-vdW and 0.29 (25%) in RPBE. In rev-vdW-DF2, all of them were too strong. RPBE's error is mostly that of NH₃ and two alkanes, which it binds too weakly or not at all. In rev-vdW-DF2, 7 differences between them of over 0.2 eV (0.61 on average) were 25% off, and 100% had the right sign. So rev-vdW-DF2 missed our pass mark (0.2 eV and 25%, with differences under 50% off and 85% right in sign). Trends between faces are barely tested. No measured case had a halogen, a precursor or a large ligand, or was on Mo or a compound.", "A random 75 early fragments were searched again, about three times as hard and from another seed. In rev-vdW-DF2 that found a state over 0.1 eV lower (3% of a mean formation energy) in 6 of them, by at most 0.8 eV. The larger ones among them had had about 50 to 65 starts on PET-MAD, where later ones have 112."], "first_starts_that_became_something_else_on_PET-MAD": {"[CH]1[CH][CH]2[CH]3[CH]1[Si]23*": 17, "[CH]1[CH][CH]2[Si][CH]2[CH]1*": 5, "(Cp)* + Si*": 4, "cyclo[CCH(Si)CHCHCH]* + H*": 2, "others": 3}, "formation_energy_eV": {"reaction": "SiH4(g) + 5 CH4(g) → cyclo[CH(Si)CHCHCHCH]* + 9.5 H2(g)", "rev-vdW-DF2": 4.66, "r²SCAN+rVV10": 5.43, "optB88-vdW": 4.76, "RPBE": 6.42, "range": "1.76 eV, 33% of their mean size (0.77 eV without RPBE)", "signs": "agree"}, "in_rev-vdW-DF2": {"bonded": "Si to 2 Mo and 2 Si; C to 1 Mo (×2)", "bonds_to_the_slab_Å": {"Si1–Si(s)": [2.28, 2.28], "Si1–Mo(s)": [2.65, 3.0], "C8–Mo(s)": [2.69], "C10–Mo(s)": [2.65]}, "own_bonds_Å": {"Si1–C2": 1.94, "C2–C4": 1.48, "C4–C6": 1.36, "C6–C8": 1.45, "C2–C10": 1.5, "C8–C10": 1.4}, "bader_charge_e": -0.19, "bader_charges_e": {"Si1": 0.47, "C2": -0.56, "C4": -0.05, "C6": -0.04, "C8": -0.11, "C10": -0.14}, "work_function_eV": {"clean": 4.45, "with_it": 4.04}, "d_band_centre_of_the_bonded_atoms_when_clean_eV": -0.11, "largest_move_of_a_slab_atom_Å": 0.22, "wavenumbers_cm-1": "70 79 101 124 179 224 272 302 447 560 680 720 749 772 802 860 888 903 931 972 1014 1051 1090 1205 1255 1351 1387 1505 3007 3108 3115 3123 3133", "poses_and_their_eV_above_it_on_the_structures_mesh": [["Si to 2 Mo and 2 Si; C to 1 Mo (×2)", 0.0], ["Si to 2 Mo and 2 Si; C to 1 Mo (×2)", 0.12], ["Si to 2 Mo and 2 Si; C to 1 Mo", 0.14], ["Si to 2 Mo and 2 Si; C to 1 Si; C to 1 Mo (×3)", 0.18], ["Si to 2 Mo and 2 Si; C to 1 Mo (×4)", 0.42]], "structure_Å": "Si1 0.00 0.00 1.67; C2 -0.21 -1.09 3.27; H3 0.49 -0.77 4.05; C4 -1.66 -1.06 3.56; H5 -2.18 -0.19 3.99; C6 -2.25 -2.21 3.12; H7 -3.31 -2.45 3.17; C8 -1.23 -3.09 2.58; H9 -1.35 -4.16 2.44; C10 0.01 -2.44 2.66; H11 0.99 -2.92 2.64; Si(s) 1.38 -0.60 -0.05; Si(s) -1.54 -0.04 -0.01; Mo(s) 0.36 2.00 -0.04; Mo(s) -0.50 -2.49 0.06"}, "run_times": ["a search for a fragment's poses with the learned potential PET-MAD (95 atoms): 579 s on 16 vCPUs (AMD EPYC).", "relaxations with a learned potential, and not DFT (95 atoms): 29 s on one shared H100.", "rev-vdW-DF2 relaxation of a slab, 6 runs (84 to 95 atoms): 23 to 415 s each on 16 vCPUs (AMD EPYC, Intel Xeon).", "rev-vdW-DF2 single point on a slab, with a search for lower electronic states, 3 runs (84 to 95 atoms): 23 to 338 s each on 16 vCPUs (AMD EPYC).", "r²SCAN+rVV10 single point on a slab, with a search for lower electronic states, 2 runs (84 to 95 atoms): 89 to 241 s each on 16 vCPUs (AMD EPYC, Intel Xeon).", "optB88-vdW single point on a slab, with a search for lower electronic states, 2 runs (84 to 95 atoms): 34 to 179 s each on 16 vCPUs (AMD EPYC, Intel Xeon).", "RPBE single point on a slab, with a search for lower electronic states, 2 runs (84 to 95 atoms): 37 to 41 s each on 16 vCPUs (AMD EPYC).", "rev-vdW-DF2 force constants of an adsorbate by finite differences in the DFT code, 2 runs (95 atoms): 351 to 480 s each on 16 vCPUs (AMD EPYC)."]}